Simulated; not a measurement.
{"formula": "Ag3RuF7", "space_group": "Cm", "property": "band gap", "method": {"name": "HSE06, without phonons or spin–orbit coupling, but for the values that name the coupling", "program": "dft", "known_error": "In our tests on 13 compounds of Ru, Rh or Os without moments, to which it gave under 2.3 eV, HSE06's gap was always wider than the measured one, by 0.35 eV on average."}, "notes": ["If this gap lies between the filled and the empty d levels of Ru, excitations within that shell can absorb light far below it.", "Coordinates of k are in the reciprocal axes of the conventional cell."], "values": {"band_gap_eV": 2.59, "gap_type": "direct", "valence_top_at": "zone-boundary point k = (1, 0, −0.5)", "conduction_bottom_at": "zone-boundary point k = (1, 0, −0.5)", "least_direct_gap_eV": 2.59, "band_gap_with_spin_orbit_eV": 2.58}, "structure": {"cell": {"a": 7.731, "b": 7.372, "c": 6.245, "beta": 121.63}, "sites": [["Ag", "2a", 0, 0, 0], ["Ag", "4b", 0.002, 0.2347, 0.4359], ["Ru", "2a", 0.4604, 0, 0.923], ["F", "2a", 0.1583, 0, 0.7362], ["F", "2a", 0.3723, 0, 0.1783], ["F", "2a", 0.6384, 0, 0.7887], ["F", "4b", 0.1398, 0.3135, 0.1646], ["F", "4b", 0.3644, 0.2241, 0.7075]], "relaxed_in": "r²SCAN", "starting_structure": "a calculated one from the Alexandria database"}, "ground_state": {"method": "r²SCAN", "program": "dft", "energy_above_hull_meV_per_atom": 74, "band_gap_eV": 0.96, "magnetic_order": "none"}, "notes_on_the_results": {"notes": ["The gap with spin–orbit coupling is HSE06's, less the 0.01 eV that the coupling takes from the gap in r²SCAN on this structure."]}, "run_times": {"this_property": ["HSE06 single point with band energies (11 atoms, 100 k-points, bands at 4 k-points): 33 s on 16 vCPUs (AMD EPYC).", "r²SCAN+SOC single point with band energies (11 atoms, 100 k-points, with a search for the band edges over many further k-points): 27 s on 16 vCPUs (AMD EPYC).", "Together these used 16 vCPU-minutes.", "Of these, the runs added for a study of the band edges with spin–orbit coupling (methods run: r²SCAN+SOC) used 7.2 vCPU-minutes.", "A calculation may also rest on runs that weren't added for it."]}}